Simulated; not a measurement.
{"formula": "Ca8InGa2", "space_group": "C2/m", "property": "Bader charges", "method": {"name": "r²SCAN, with Bader's analysis of the density", "program": "our DFT code", "known_error": "In our tests on over 100 crystals, our DFT code's and VASP's mean charges of an element differed by 0.01 e in the median, and by about 0.3 e at most, in perchlorates, where our DFT code's match a calculation with all the electrons."}, "notes": ["Sites are numbered by element in the order of the structure's list, and are given only where an element's atoms differ by 0.05 e or more.", "A Bader charge is not an oxidation state: in a salt it's usually smaller, and in an alloy it also counts how the atoms share the space.", "Our own script averages the atoms' charges, and gives any maximum of the density on a bond between two like atoms of a non-metal or metalloid to those atoms.", "Electrons between the atoms, as in an electride, count as an atom's unless the density has a maximum there."], "caution": "The crystal's structure or ground state is in some doubt; see the notes after the results.", "values": {"mean_charges_e": {"Ca": 1.18, "In": -3.28, "Ga": -3.1}, "charges_of_unlike_sites_e": {"Ca1": 1.1, "Ca2": 1.23, "Ca3": 1.18, "Ca4": 1.22}, "mean_basin_volumes_Å3": {"Ca": 19.1, "In": 73.0, "Ga": 61.5}}, "structure": {"cell": {"a": 18.627, "b": 5.333, "c": 7.532, "beta": 111.07}, "sites": [["Ca", "4i", 0.0997, 0, 0.4593], ["Ca", "4i", 0.1726, 0, 0.9598], ["Ca", "4i", 0.3033, 0, 0.6964], ["Ca", "4i", 0.4701, 0, 0.2176], ["In", "2a", 0, 0, 0], ["Ga", "4i", 0.3205, 0, 0.3082]], "relaxed_in": "r²SCAN", "starting_structure": "a calculated one from the Alexandria database"}, "ground_state": {"method": "r²SCAN", "program": "our DFT code", "energy_above_hull_meV_per_atom": 8, "magnetic_order": "ferromagnetic", "kind_of_order_is_decided_in_this_method": false}, "notes_on_the_results": {"notes": ["The remaining notes are on the crystal's structure and ground state.", "The magnetic order is undecided, since no order with opposed spins was tried. DFT often gives a metal weak moments that the real one lacks, so this one's may not be real."]}, "run_times": {"this_property": ["Our DFT code, r²SCAN single point with Bader charges, 2 runs (11 atoms, 315 k-points, spin-polarised): 60 to 76 s each on 16 vCPUs (AMD EPYC)."]}}